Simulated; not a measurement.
{"formula": "C8H6N2O", "space_group": "P2_1/c", "property": "orbital make-up of the electronic states", "method": {"name": "r²SCAN+rVV10, with Löwdin's projections of the states", "program": "our DFT code", "known_error": "In our tests on 61 crystals, our DFT code and VASP agreed within 0.05 eV on a centre and 1 point on a share nine times in ten, but another choice of orbitals often changes a share by 10 to 60% of itself, and typically moves a centre by 0.1 eV, or by 0.3 for an early metal's d and 0.7 for a metal's p."}, "notes": ["Our DFT code projects the states on free atoms' orbitals, made orthogonal by Löwdin's method, and our own script averages over energy, so counts and shares are approximate.", "A shell's centre is the mean energy of the middle 80% of its filled states, over all its element's atoms, and its marks are the means around their 10% and 90% points. Its count includes its share of the bonds, so a formally empty shell has one too.", "What a shell has below the lowest energy that is counted, as in the 2s bands of N, O and F, is left out, so its count can be short.", "Energies are from the valence-band top, and states are counted down to −12 eV. A shell may have gaps between its marks, so its centre is a mean and needn't be a level. Weight in a distant band can pull a mark far out, and the centre too.", "The shares of the highest filled and the lowest empty state are means over any states that are degenerate with them. Those within 0.3 eV can differ, since a flatter band nearby can outweigh that state.", "The rest of the states lies in shells that aren't named, such as most elements' outer s, or in no orbital, as between the atoms.", "The remaining notes are on the crystal's structure and ground state.", "In a crystal of molecules, the gap in r²SCAN+rVV10 was typically 35 to 45% narrower than by G₀W₀ in our tests."], "values": {"filled_shells": {"C 2p": {"electrons_per_atom": 2.7, "centre_eV": -4.51, "lower_mark_eV": -9.4, "upper_mark_eV": -0.8}, "H 1s": {"electrons_per_atom": 0.6, "centre_eV": -5.58, "lower_mark_eV": -9.5, "upper_mark_eV": -2.7}, "O 2p": {"electrons_per_atom": 4.4, "centre_eV": -4.9, "lower_mark_eV": -8.8, "upper_mark_eV": -0.9}, "N 2p": {"electrons_per_atom": 3.3, "centre_eV": -4.0, "lower_mark_eV": -7.4, "upper_mark_eV": -1.2}}, "shares_within_0.3_eV_of_the_valence_band_top_percent": {"C 2p": 67, "O 2p": 17, "N 2p": 15, "the rest": 1}, "shares_within_0.3_eV_of_the_conduction_band_bottom_percent": {"N 2p": 49, "C 2p": 41, "O 2p": 7, "the rest": 3}, "shares_of_the_highest_filled_state_percent": {"C 2p": 58, "O 2p": 24, "N 2p": 17, "the rest": 1}, "shares_of_the_lowest_empty_state_percent": {"N 2p": 49, "C 2p": 40, "O 2p": 7, "the rest": 3}}, "structure": {"cell": {"a": 8.505, "b": 10.9, "c": 8.011, "beta": 114.7}, "sites": [["C", "4e", 0.0093, 0.0231, 0.2596], ["C", "4e", 0.0513, 0.6115, 0.3798], ["C", "4e", 0.0562, 0.2088, 0.122], ["C", "4e", 0.1755, 0.0323, 0.3972], ["C", "4e", 0.222, 0.2182, 0.2617], ["C", "4e", 0.2257, 0.8987, 0.0272], ["C", "4e", 0.2823, 0.1299, 0.3991], ["C", "4e", 0.297, 0.7031, 0.6483], ["H", "4e", 0.0114, 0.2233, 0.5128], ["H", "4e", 0.0745, 0.0522, 0.7426], ["H", "4e", 0.2219, 0.5366, 1.0044], ["H", "4e", 0.3044, 0.2058, 0.7625], ["H", "4e", 0.4117, 0.1364, 0.5075], ["H", "4e", 0.4713, 0.5703, 0.3091], ["O", "4e", 0.4771, 0.5112, 0.6867], ["N", "4e", 0.3176, 0.5033, 0.5461], ["N", "4e", 0.359, 0.715, 0.245]], "relaxed_in": "r²SCAN+rVV10", "starting_structure": "a measured one from the Crystallography Open Database"}, "ground_state": {"method": "r²SCAN+rVV10", "program": "our DFT code", "energy_above_hull_meV_per_atom": 366, "magnetic_order": "none"}, "notes_on_the_results": {"notes": ["The remaining notes are on the crystal's structure and ground state.", "Its volume ends 6% smaller than in the measured structure from which it began. The calculation leaves out thermal and zero-point expansion."]}, "run_times": {"this_property": ["Our DFT code, r²SCAN+rVV10 single point with density of states (68 atoms, 48 k-points, 280-point k-mesh for the density of states): 3.1 min on 16 vCPUs (Intel Xeon)."]}}